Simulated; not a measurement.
{"formula": "Na3PuSb2Te6", "space_group": "C2/m", "property": "Mössbauer parameters", "of": {"nucleus": "121Sb"}, "method": {"name": "r²SCAN+rVV10", "program": "dft", "known_error": "In our tests its isomer shifts missed 16 measured ones by 0.5 mm/s on average, and its quadrupole couplings missed 83 measured ones of various elements, three of them Sb's, by 10% in the median."}, "notes": ["The parameters are for atoms at rest. Velocities are for the γ ray of 37.13 keV. The coupling is eQVzz, for the ground level's tabulated quadrupole moment Q of −543 mb (Stone, IAEA, INDC(NDS)-0833, 2021).", "The hyperfine field rests on the calculated magnetic order, leaves out its orbital and dipolar parts, and isn't given as a value. At Sb in Pd₂MnSb it was 15% too large (Phys. Rev. C 13, OSTI 7362589).", "The isomer shift is against InSb, from the density at the nucleus by a straight line that is fitted to the measured shifts of 16 sites. In our tests that line put InSb itself at +0.47 mm/s, and not at zero. How well it ranks similar crystals hasn't been tested.", "Spin–orbit coupling is left out, which can move the gradients at and beside Pu, Sb and Te. In our tests it moved some heavy elements' by next to nothing, and Bi's in Bi₂Se₃ by over half.", "The gradients are those of the magnetic state, whose order, uneven filling of the orbitals or slight distortion can give a site a gradient or an asymmetry that the structure's symmetry forbids.", "The remaining notes are on the crystal's structure and ground state.", "A partly filled 5f shell has several states in r²SCAN, and a calculation can end in one that is up to 0.1 eV per atom above the lowest, with another gap and another ranking of the magnetic orders.", "With moments on an open 5f shell, the gap in r²SCAN+rVV10 was typically one to two thirds of HSE06's in our tests, both without spin–orbit coupling, which may narrow them.", "r²SCAN+rVV10 can choose the wrong magnetic order, or give one to a crystal that really has none."], "caution": "The crystal's structure or ground state is in some doubt; see the notes after the results.", "values": {"sites": {"Sb": {"isomer_shift_mm_per_s": -7.2, "quadrupole_coupling_mm_per_s": 0.61, "Vzz_1e21_V_per_m2": -1.4, "asymmetry": 0.32, "Vzz_axis": "at 60° to its shortest bond (to Te)", "contact_hyperfine_field_T": null}}}, "structure": {"cell": {"a": 7.667, "b": 13.313, "c": 7.867, "beta": 109.03}, "sites": [["Na", "2a", 0, 0, 0], ["Na", "4g", 0, 0.332, 0], ["Pu", "2d", 0, 0.5, 0.5], ["Sb", "4h", 0, 0.1671, 0.5], ["Te", "4i", 0.239, 0, 0.7388], ["Te", "8j", 0.2477, 0.3298, 0.7342]], "relaxed_in": "r²SCAN+rVV10", "starting_structure": "a calculated one from the Alexandria database"}, "ground_state": {"method": "r²SCAN+rVV10", "program": "dft", "energy_above_hull_meV_per_atom": 5, "magnetic_order": "ferromagnetic", "kind_of_order_is_decided_in_this_method": false}, "notes_on_the_results": {"notes": ["At Sb the calculation gives a contact hyperfine field of −10.5 T, counted as positive along the crystal's net spin moment.", "By Löwdin's projections, Sb's valence shell holds 1.96 s and 2.58 p electrons, of which the p orbital along the axis of Vzz holds 0.87 electrons, and the two across it 0.85 each on average. These counts move charge from anions to cations, so they compare only between sites with like neighbours, and to about 0.03 electron. In our tests an imbalance of under 0.2 electron followed the gradient poorly. In a few test crystals an s electron was worth about −19 mm/s of shift, and a p electron +1.", "The remaining notes are on the crystal's structure and ground state.", "The ground state's moments on plutonium are the spins alone, without the orbital moments that spin–orbit coupling brings. The real moments on plutonium, and their order, may be quite different, or they may vanish.", "The magnetic order is undecided, since the states that were compared may fill their orbitals differently."]}, "run_times": {"this_property": ["r²SCAN+rVV10 single point with electric field gradients (12 atoms, 108 k-points, spin-polarised): 2.1 min on 16 vCPUs (Intel Xeon).", "r²SCAN+rVV10 single point (12 atoms, 108 k-points, spin-polarised): 3.4 min on 16 vCPUs (Intel Xeon).", "Together these used 87 vCPU-minutes."]}}